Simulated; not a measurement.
{"what": "One Ar atom of 25 eV hits bare Cu(111), along the normal, as an ion from a plasma would", "aimed_at": "a point 0.1 Å from the highest Cu atom", "series": "Other records change one of the energy, the projectile, the angle, the aim and the surface.", "method": "Born–Oppenheimer dynamics on r²SCAN forces from plane-wave PAW DFT in VASP, at a cutoff of 400 eV, with the PAW files Cu and Ar_GW, the Γ point, Gaussian smearing of 0.2 eV and no dipole correction. Our script moved the atoms by velocity Verlet, with a varying time step. The slab was relaxed in r²SCAN, to forces of 0.03 eV/Å, and starts at rest, with no thermal or zero-point motion. The Ar arrives as a neutral atom with 25 eV far from the surface, and stands for an ion that has been neutralised on its way in. The atoms at the slab's back are on weak springs, with friction and a mass of at least 16 daltons, so that they take up the shock as a deep solid would. Atoms over 5.2 Å to the side of the first contact have a weaker friction, which takes up what would have spread sideways, unless the projectile has touched them or they're off their sites. Spin-polarised states are tried as atoms come loose, but only for H and for those with two or more unpaired electrons when free, and not always for fast ones, which can be taken out from 1 Å beyond a bond's length. If a trial's state is lower, and the atom or group that gains the moment is loose, that gets the difference back as motion, having been pulled back by too high a state. Otherwise the difference is lost. Whatever comes clear of the slab is taken out of the cell, and its energy is corrected for the rest of its way by calculating it and the slab apart. The run ends 60 fs after the last atom had 1 eV or was on its way out, or at a limit of time or steps. It goes on for up to 510 fs after the hardest collision while a halogen, or a projectile heavier than He, is driven in and most of the energy is potential, since it may then rebound. This one first stopped at 183 fs, and was continued in case a displaced atom had been slow only at its turning point. If a bond has changed, an atom other than H is over 2 Å from its place, or the slab has gained or lost an atom, it's then relaxed with its back held, which is a sudden quench.", "surface": "The slab was cut from the bulk crystal, with 5 atomic layers. The lowest 2 are held at the bulk's places. For this impact it was repeated sideways, to 2.58 times the area. The cell is Cu₁₅₅, over 170 Å², and 8.2 Å thick. Here only 31 atoms count as its back, and the rest are free.", "known_errors": "This is one trajectory, and no yield or mean. The first collision changes smoothly with the aim and the energy, but what leaves and what damage stays can change wholly with a shift of a few tenths of an Å, as a real surface's vibrations would bring. The surface is undamaged, where one under a plasma is soon disordered. The electrons stay in their ground state, so an ion's neutralisation energy and any heating of the electrons are left out. The usual cells' sizes and frictions were tested with the learned potential NEP89 and a ZBL repulsion, on 780 impacts of Ar at 25 to 75 eV on 13 surfaces, against cells of about 800 to 1,500 atoms, which for the amorphous ones were wider but no deeper. The projectile's fate was the same in 97%, and the energy that it kept differed by a mean 0.4% of the impact's. Where either cell lost an atom off its top, both lost as many in about 70%. The counts of broken bonds differed by 28% of their mean. In r²SCAN this method passed our check against measured scattering and trapping of noble gases on Pt and W, which doesn't test damage or sputtering. For Xe of 4 to 14 eV on Pt(111), the 89 of 96 trajectories that left at the measured angles lost a mean 47% of their energy, against 53% measured at 800 K (Rettner, Barker and Bethune, Phys. Rev. Lett. 67, 2183 (1991), read off a later replot). Their mean error was 11% of the loss, and 34% of its larger changes, of which 94% had the right sign. That met the mark that we had set beforehand. Of He atoms of 8, 15 and 25 eV on W(100), in a narrower cell of 64 atoms with the c(2×2) reconstruction, 0 of 32, 4 of 32, 9 of 32 weren't reflected, which a thin slab and a short run overstate, against 1%, 6%, 20% measured (van Gorkum and Kornelsen, Radiat. Eff. 52, 25 (1980)). That met the mark that we had set beforehand.", "depths": "Depths count down from the host's top, which is the highest atom of its own elements in the slab at rest, outside any loose molecule, and are negative above that. Bonds are judged by distance.", "first_atoms_near_the_line_of_flight_in_r²SCAN": [{"atom": "Cu", "depth_Å": 0.0, "off_the_line_by_Å": 0.1, "bonded_to": "9 Cu", "its_shortest_bond_Å": 2.51, "Bader_charge_e": -0.03}, {"atom": "Cu", "depth_Å": 2.08, "off_the_line_by_Å": 1.36, "bonded_to": "12 Cu", "its_shortest_bond_Å": 2.52, "Bader_charge_e": 0.03}, {"atom": "Cu", "depth_Å": 2.08, "off_the_line_by_Å": 1.47, "bonded_to": "12 Cu", "its_shortest_bond_Å": 2.52, "Bader_charge_e": 0.03}, {"atom": "Cu", "depth_Å": 2.08, "off_the_line_by_Å": 1.53, "bonded_to": "12 Cu", "its_shortest_bond_Å": 2.51, "Bader_charge_e": 0.03}], "outcome_in_r²SCAN": "The Ar is reflected, and keeps 3.28 eV (13.1% of its energy). Nothing else leaves within 538 fs. No bond is left broken or new.", "the_trajectory_in_r²SCAN": {"fs": 538, "steps": 130, "the_projectile's_greatest_depth_Å": -1.22, "its_closest_approaches_Å": {"Cu": 1.39}, "what_came_clear": [{"what": "Ar", "through": "the top", "clear_after_fs": 105, "kinetic_energy_far_away_eV": 3.28, "degrees_from_the_normal": 14, "turned_by_degrees": 166, "cost_of_the_rest_of_its_way_when_taken_out_eV": 0.03}], "greatest_kinetic_energy_of_one_of_the_slab's_atoms_eV": {"Cu": {"in_the_trajectory": 18.47, "from_a_head-on_collision_of_two_free_atoms": 23.7}}, "where_the_energy_is_at_the_end_eV": {"the_motion_of_all_that_left": 3.28, "the_motion_of_all_that_stayed": 3.1, "potential_energy": 5.75, "taken_up_by_friction": 13.07, "lost_by_the_total's_error": -0.18}, "some_steps": {"columns": ["fs", "the projectile's depth, Å", "its kinetic energy, eV", "its nearest atom, Å", "the slab's kinetic energy, eV", "the potential energy, eV"], "rows": [[1.2, -3.97, 25.02, "Cu 3.97", 0.0, -0.03], [7.1, -3.32, 24.96, "Cu 3.32", 0.0, -0.02], [13.0, -2.67, 24.77, "Cu 2.68", 0.0, 0.15], [19.0, -2.02, 23.52, "Cu 2.03", 0.01, 1.34], [25.6, -1.39, 10.75, "Cu 1.44", 1.44, 12.7], [27.1, -1.29, 5.16, "Cu 1.39", 3.85, 16.06], [46.7, -1.67, 2.77, "Cu 2.85", 11.08, 11.19], [62.3, -2.24, 3.18, "Cu 3.17", 14.36, 7.32], [78.6, -2.87, 3.28, "Cu 3.60", 10.13, 11.49], [94.9, -3.5, 3.3, "Cu 4.10", 10.54, 11.0], [135.6, null, null, null, 5.82, 13.82], [513.7, null, null, null, 3.49, 5.54]]}}, "the_hardest_collision": {"about": "The step with the greatest force on the projectile, before anything had left. Its potential energy counts from the slab at rest and the projectile far away, and is a single point in each method on r²SCAN's structures. ", "fs": 27.1, "depth_Å": -1.29, "nearest_atom": "Cu", "distance_Å": 1.39, "r²SCAN_force_eV_per_Å": 67.7, "the_projectile's_kinetic_energy_eV": 5.16, "potential_energy_eV": {"r²SCAN": 16.06, "r²SCAN+rVV10": 15.86, "PBEsol": 15.45, "RPBE": 16.99}, "the_methods'_spread": "1.54 eV, which is 6% of the impact's energy"}, "starting_structure": {"about": "36 atoms at and beneath the first contact, relaxed in r²SCAN. All places are in Cartesian Å, with x and y from the aim, and z from the host's top. The line of flight crosses x = y = 0 at z = 0.00.", "cell": [[13.081, 5.035, 0.0], [-10.901, 8.811, 0.0], [0.0, 0.0, 22.2]], "atoms": ["Cu -0.09 -0.03 0.00", "Cu 2.09 1.22 0.00", "Cu 2.09 -1.29 0.00", "Cu -0.09 2.49 0.00", "Cu -0.09 -2.56 0.00", "Cu -2.28 1.22 0.00", "Cu -2.27 -1.29 0.00", "Cu 4.27 -0.04 0.00", "Cu 2.09 3.74 0.00", "Cu 2.09 -3.81 0.00", "Cu -2.27 3.74 0.00", "Cu -2.28 -3.81 0.00", "Cu -4.45 -0.04 0.00", "Cu 4.27 2.48 0.00", "Cu 4.28 -2.56 0.00", "Cu -0.09 5.00 0.00", "Cu -0.09 -5.07 0.00", "Cu -4.45 2.49 0.00", "Cu 1.36 -0.03 -2.08", "Cu -0.82 1.22 -2.08", "Cu -0.82 -1.29 -2.08", "Cu 1.36 2.49 -2.08", "Cu 1.37 -2.55 -2.08", "Cu -3.00 -0.03 -2.08", "Cu 3.55 1.23 -2.08", "Cu 3.54 -1.29 -2.08", "Cu -0.82 3.75 -2.08", "Cu -0.81 -3.81 -2.08", "Cu -3.00 2.49 -2.08", "Cu -3.00 -2.55 -2.08", "Cu 0.64 1.23 -4.15", "Cu 0.64 -1.29 -4.16", "Cu -1.54 -0.03 -4.16", "Cu 2.82 -0.04 -4.15", "Cu -1.55 2.49 -4.16", "Cu -1.55 -2.55 -4.15"]}, "run_times": ["r²SCAN relaxation in VASP (155 atoms): 2,697 s on 32 vCPUs (Intel Xeon).", "single points of a free atom or molecule in VASP, in several spin states (r²SCAN) (1 atoms): 32 s on 16 vCPUs (AMD EPYC).", "a leg of a r²SCAN trajectory in VASP, 4 runs (156 atoms): 1,634 to 12,158 s each on 32 vCPUs (AMD EPYC, Intel Xeon).", "r²SCAN relaxation in VASP, after an impact, 2 runs (155 atoms): 3,745 to 4,461 s each on 32 vCPUs (AMD EPYC, Intel Xeon).", "single points in VASP (r²SCAN, r²SCAN+rVV10, PBEsol, RPBE), 2 runs (155 to 156 atoms): 1,184 to 1,386 s each on 32 vCPUs (AMD EPYC, Intel Xeon).", "single points of a free atom or molecule in VASP, in several spin states (r²SCAN, r²SCAN+rVV10, PBEsol, RPBE) (1 atoms): 54 s on 16 vCPUs (AMD EPYC).", "r²SCAN single point in VASP, with Bader's charges by critic2 (155 atoms): 992 s on 32 vCPUs (Intel Xeon)."]}